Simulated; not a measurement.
{"formula": "Sr2InNbO6", "space_group": "Fm-3m", "property": "electric field gradients and quadrupole couplings", "method": {"name": "r²SCAN", "program": "dft", "known_error": "In our tests on 74 crystals, 83 quadrupole couplings of various elements lay typically 10% from the measured ones, and within 25% four times in five, though small ones can be far off."}, "notes": ["The gradients are for atoms at rest. Vzz is the tensor's principal value of largest size. A coupling is the size of eQVzz/h, for the isotope's tabulated quadrupole moment Q (Stone, IAEA, INDC(NDS)-0833, 2021).", "Spin–orbit coupling is left out, which can move the gradients at and beside In. In our tests it moved some heavy elements' by next to nothing, and Bi's in Bi₂Se₃ by over half.", "The remaining notes are on the crystal's structure and ground state.", "In a wide-gap oxide of Ti, V, Nb, Ta, Mo or W, the gap in r²SCAN is typically 0 to 15% below the measured edge of absorption, by our tests."], "structure": {"cell": {"a": 8.175}, "sites": [["Sr", "8c", 0.25, 0.25, 0.25], ["In", "4a", 0, 0, 0], ["Nb", "4b", 0.5, 0.5, 0.5], ["O", "24e", 0.2589, 0, 0]], "relaxed_in": "r²SCAN", "starting_structure": "a calculated one from the Materials Project"}, "values": {"sites": {"Sr": {"Vzz_1e21_V_per_m2": 0.0}, "In": {"Vzz_1e21_V_per_m2": 0.0}, "Nb": {"Vzz_1e21_V_per_m2": 0.0}, "O": {"Vzz_1e21_V_per_m2": 2.14, "asymmetry": 0.0, "Vzz_axis": "along ⟨100⟩ (along its bonds to In and Nb)", "isotope": "17O", "quadrupole_coupling_size_MHz": 1.33, "highest_NQR_line_MHz": 0.398}}}, "ground_state": {"method": "r²SCAN", "program": "dft", "energy_above_hull_meV_per_atom": 39, "magnetic_order": "none"}, "notes_on_the_results": {"notes": ["Among the atoms of O, Vzz lies along 3 different directions.", "By Löwdin's projections, O's p orbital along the axis of Vzz holds 1.61 electrons, and the two across it 1.70 each on average. These counts move charge from anions to cations, so they compare only between sites with like neighbours, and to about 0.03 electron. In our tests an imbalance of under 0.2 electron followed the gradient poorly.", "The remaining notes are on the crystal's structure and ground state.", "The crystal lies 39 meV per atom above another structure of this formula, a measured one (COD 1528928) in space group P2_1/c."]}, "run_times": {"this_property": ["r²SCAN single point with electric field gradients (10 atoms, 7×7×7 k-mesh): 7 s on 4 vCPUs (Intel Xeon).", "r²SCAN single point (10 atoms, 7×7×7 k-mesh): 9 s on 4 vCPUs (Intel Xeon).", "Together these used 64 vCPU-seconds."]}}